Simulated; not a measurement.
{"formula": "(NH4)2In2B2P4O16(OH)2", "space_group": "P-1", "property": "infrared spectrum", "method": {"name": "r²SCAN, from the harmonic vibrations at Γ and the Born charges", "program": "dft", "known_error": "In our tests of r²SCAN on 200 measured infrared and Raman lines of 41 crystals, half of the frequencies were within 1.6% and nine in ten within 7%, soft ones worst, but no intensity was compared with a measurement."}, "notes": ["By symmetry, the optical modes are 57Ag, seen in Raman spectra alone; and 54Au, seen in infrared spectra alone.", "Only a few kinds of bond are examined in naming a mode's motion, so it may also stretch others.", "The lines are at their harmonic, transverse frequencies. Stability away from Γ wasn't calculated. Intensities are areas, averaged over directions and for a mole of the formula as it's written. A relative one has the largest as 100, and is null where symmetry forbids the line. Only the main shares of the kinetic energy are given.", "Harmonic stretches of bonds to H lie several per cent above the real ones.", "The remaining notes are on the crystal's structure and ground state.", "The gap in r²SCAN is typically 20 to 30% too narrow, by our tests."], "caution": "Some of these results are doubtful; see the notes after them.", "values": {"infrared_active_lines": 54, "strongest_line_cm-1": 1088, "its_intensity_km_per_mol": 3508, "total_intensity_km_per_mol": 31484, "highest_polar_longitudinal_frequency_cm-1": 3623, "lines": [{"frequency_cm-1": 61, "symmetry": "Ag", "relative_intensity": null, "raman_active": true, "kinetic_energy": "O 49%, In 29%, P 16%"}, {"frequency_cm-1": 86, "symmetry": "Ag", "relative_intensity": null, "raman_active": true, "kinetic_energy": "In 51%, O 37%"}, {"frequency_cm-1": 97, "symmetry": "Ag", "relative_intensity": null, "raman_active": true, "kinetic_energy": "O 49%, In 36%"}, {"frequency_cm-1": 111, "symmetry": "Au", "relative_intensity": 0, "raman_active": false, "kinetic_energy": "O 82%", "motion": "bends H₂B₂P₄O₁₈ groups"}, {"frequency_cm-1": 123, "symmetry": "Ag", "relative_intensity": null, "raman_active": true, "kinetic_energy": "O 83%", "motion": "bends H₂B₂P₄O₁₈ groups"}, {"frequency_cm-1": 135, "symmetry": "Ag", "relative_intensity": null, "raman_active": true, "kinetic_energy": "O 73%"}, {"frequency_cm-1": 138, "symmetry": "Au", "relative_intensity": 0, "raman_active": false, "kinetic_energy": "O 76%, P 18%", "motion": "bends H₂B₂P₄O₁₈ groups"}, {"frequency_cm-1": 140, "symmetry": "Ag", "relative_intensity": null, "raman_active": true, "kinetic_energy": "O 58%, In 30%", "motion": "bends H₂B₂P₄O₁₈ groups"}, {"frequency_cm-1": 151, "symmetry": "Au", "relative_intensity": 2, "raman_active": false, "kinetic_energy": "O 56%, In 21%"}, {"frequency_cm-1": 153, "symmetry": "Au", "relative_intensity": 2, "raman_active": false, "kinetic_energy": "O 79%", "motion": "bends H₂B₂P₄O₁₈ groups"}, {"frequency_cm-1": 159, "symmetry": "Ag", "relative_intensity": null, "raman_active": true, "kinetic_energy": "O 63%", "motion": "bends H₂B₂P₄O₁₈ groups"}, {"frequency_cm-1": 176, "symmetry": "Au", "relative_intensity": 5, "raman_active": false, "kinetic_energy": "O 59%, In 16%", "motion": "bends H₂B₂P₄O₁₈ groups"}, {"frequency_cm-1": 178, "symmetry": "Ag", "relative_intensity": null, "raman_active": true, "kinetic_energy": "O 70%, In 16%", "motion": "bends H₂B₂P₄O₁₈ groups"}, {"frequency_cm-1": 180, "symmetry": "Au", "relative_intensity": 5, "raman_active": false, "kinetic_energy": "O 51%, In 33%"}, {"frequency_cm-1": 188, "symmetry": "Au", "relative_intensity": 2, "raman_active": false, "kinetic_energy": "N 44%, O 30%", "motion": "shifts NH₄ groups"}, {"frequency_cm-1": 191, "symmetry": "Ag", "relative_intensity": null, "raman_active": true, "kinetic_energy": "O 65%", "motion": "bends H₂B₂P₄O₁₈ groups"}, {"frequency_cm-1": 200, "symmetry": "Ag", "relative_intensity": null, "raman_active": true, "kinetic_energy": "N 42%, O 24%"}, {"frequency_cm-1": 204, "symmetry": "Ag", "relative_intensity": null, "raman_active": true, "kinetic_energy": "N 57%, O 22%, H 18%", "motion": "shifts NH₄ groups"}, {"frequency_cm-1": 205, "symmetry": "Au", "relative_intensity": 5, "raman_active": false, "kinetic_energy": "N 45%, O 29%", "motion": "shifts NH₄ groups"}, {"frequency_cm-1": 210, "symmetry": "Au", "relative_intensity": 2, "raman_active": false, "kinetic_energy": "In 38%, O 34%"}, {"frequency_cm-1": 212, "symmetry": "Ag", "relative_intensity": null, "raman_active": true, "kinetic_energy": "N 53%, O 22%", "motion": "shifts NH₄ groups"}, {"frequency_cm-1": 221, "symmetry": "Ag", "relative_intensity": null, "raman_active": true, "kinetic_energy": "O 33%, N 29%"}, {"frequency_cm-1": 226, "symmetry": "Au", "relative_intensity": 7, "raman_active": false, "kinetic_energy": "N 57%, O 22%, H 16%", "motion": "shifts NH₄ groups"}, {"frequency_cm-1": 242, "symmetry": "Ag", "relative_intensity": null, "raman_active": true, "kinetic_energy": "O 68%", "motion": "bends H₂B₂P₄O₁₈ groups"}, {"frequency_cm-1": 244, "symmetry": "Au", "relative_intensity": 15, "raman_active": false, "kinetic_energy": "O 49%, N 18%, In 16%"}, {"frequency_cm-1": 256, "symmetry": "Ag", "relative_intensity": null, "raman_active": true, "kinetic_energy": "O 68%, P 19%", "motion": "bends H₂B₂P₄O₁₈ groups"}, {"frequency_cm-1": 277, "symmetry": "Au", "relative_intensity": 7, "raman_active": false, "kinetic_energy": "O 61%, P 22%", "motion": "bends H₂B₂P₄O₁₈ groups"}, {"frequency_cm-1": 285, "symmetry": "Ag", "relative_intensity": null, "raman_active": true, "kinetic_energy": "O 64%", "motion": "bends H₂B₂P₄O₁₈ groups"}, {"frequency_cm-1": 299, "symmetry": "Au", "relative_intensity": 2, "raman_active": false, "kinetic_energy": "O 85%", "motion": "bends H₂B₂P₄O₁₈ groups"}, {"frequency_cm-1": 304, "symmetry": "Au", "relative_intensity": 6, "raman_active": false, "kinetic_energy": "O 81%", "motion": "bends H₂B₂P₄O₁₈ groups"}, {"frequency_cm-1": 320, "symmetry": "Ag", "relative_intensity": null, "raman_active": true, "kinetic_energy": "O 70%, P 19%", "motion": "bends H₂B₂P₄O₁₈ groups"}, {"frequency_cm-1": 335, "symmetry": "Ag", "relative_intensity": null, "raman_active": true, "kinetic_energy": "O 75%", "motion": "bends H₂B₂P₄O₁₈ groups"}, {"frequency_cm-1": 339, "symmetry": "Au", "relative_intensity": 2, "raman_active": false, "kinetic_energy": "O 91%", "motion": "bends H₂B₂P₄O₁₈ groups"}, {"frequency_cm-1": 351, "symmetry": "Au", "relative_intensity": 3, "raman_active": false, "kinetic_energy": "O 82%", "motion": "bends H₂B₂P₄O₁₈ groups"}, {"frequency_cm-1": 359, "symmetry": "Ag", "relative_intensity": null, "raman_active": true, "kinetic_energy": "O 88%", "motion": "bends H₂B₂P₄O₁₈ groups"}, {"frequency_cm-1": 369, "symmetry": "Ag", "relative_intensity": null, "raman_active": true, "kinetic_energy": "O 74%, H 17%", "motion": "bends H₂B₂P₄O₁₈ groups"}, {"frequency_cm-1": 372, "symmetry": "Au", "relative_intensity": 0, "raman_active": false, "kinetic_energy": "O 84%", "motion": "bends H₂B₂P₄O₁₈ groups"}, {"frequency_cm-1": 397, "symmetry": "Au", "relative_intensity": 4, "raman_active": false, "kinetic_energy": "O 49%, H 46%"}, {"frequency_cm-1": 404, "symmetry": "Ag", "relative_intensity": null, "raman_active": true, "kinetic_energy": "H 72%, O 21%", "motion": "turns NH₄ groups"}, {"frequency_cm-1": 406, "symmetry": "Au", "relative_intensity": 3, "raman_active": false, "kinetic_energy": "O 69%, H 20%", "motion": "bends H₂B₂P₄O₁₈ groups"}, {"frequency_cm-1": 409, "symmetry": "Ag", "relative_intensity": null, "raman_active": true, "kinetic_energy": "O 80%", "motion": "bends H₂B₂P₄O₁₈ groups"}, {"frequency_cm-1": 422, "symmetry": "Ag", "relative_intensity": null, "raman_active": true, "kinetic_energy": "H 68%, O 26%"}, {"frequency_cm-1": 423, "symmetry": "Au", "relative_intensity": 0, "raman_active": false, "kinetic_energy": "H 78%, O 17%", "motion": "turns NH₄ groups"}, {"frequency_cm-1": 427, "symmetry": "Au", "relative_intensity": 1, "raman_active": false, "kinetic_energy": "O 51%, H 44%"}, {"frequency_cm-1": 432, "symmetry": "Ag", "relative_intensity": null, "raman_active": true, "kinetic_energy": "H 76%, O 23%", "motion": "turns NH₄ groups"}, {"frequency_cm-1": 435, "symmetry": "Au", "relative_intensity": 0, "raman_active": false, "kinetic_energy": "H 92%", "motion": "turns NH₄ groups"}, {"frequency_cm-1": 444, "symmetry": "Ag", "relative_intensity": null, "raman_active": true, "kinetic_energy": "H 63%, O 29%", "motion": "turns NH₄ groups"}, {"frequency_cm-1": 456, "symmetry": "Au", "relative_intensity": 4, "raman_active": false, "kinetic_energy": "O 84%", "motion": "bends H₂B₂P₄O₁₈ groups"}, {"frequency_cm-1": 457, "symmetry": "Ag", "relative_intensity": null, "raman_active": true, "kinetic_energy": "O 48%, H 45%", "motion": "bends H₂B₂P₄O₁₈ groups"}, {"frequency_cm-1": 471, "symmetry": "Ag", "relative_intensity": null, "raman_active": true, "kinetic_energy": "O 88%", "motion": "bends H₂B₂P₄O₁₈ groups"}, {"frequency_cm-1": 495, "symmetry": "Au", "relative_intensity": 9, "raman_active": false, "kinetic_energy": "H 43%, O 40%, P 15%", "motion": "bends H₂B₂P₄O₁₈ groups"}, {"frequency_cm-1": 502, "symmetry": "Ag", "relative_intensity": null, "raman_active": true, "kinetic_energy": "O 65%, P 24%", "motion": "bends H₂B₂P₄O₁₈ groups"}, {"frequency_cm-1": 518, "symmetry": "Ag", "relative_intensity": null, "raman_active": true, "kinetic_energy": "O 74%, P 16%", "motion": "bends H₂B₂P₄O₁₈ groups"}, {"frequency_cm-1": 518, "symmetry": "Au", "relative_intensity": 22, "raman_active": false, "kinetic_energy": "O 76%", "motion": "bends H₂B₂P₄O₁₈ groups"}, {"frequency_cm-1": 530, "symmetry": "Au", "relative_intensity": 11, "raman_active": false, "kinetic_energy": "O 61%, P 30%", "motion": "bends H₂B₂P₄O₁₈ groups"}, {"frequency_cm-1": 537, "symmetry": "Au", "relative_intensity": 0, "raman_active": false, "kinetic_energy": "O 72%, P 18%", "motion": "bends H₂B₂P₄O₁₈ groups"}, {"frequency_cm-1": 548, "symmetry": "Ag", "relative_intensity": null, "raman_active": true, "kinetic_energy": "O 61%, P 24%", "motion": "bends H₂B₂P₄O₁₈ groups"}, {"frequency_cm-1": 560, "symmetry": "Au", "relative_intensity": 11, "raman_active": false, "kinetic_energy": "O 56%, P 22%, H 18%", "motion": "bends H₂B₂P₄O₁₈ groups"}, {"frequency_cm-1": 566, "symmetry": "Ag", "relative_intensity": null, "raman_active": true, "kinetic_energy": "O 75%", "motion": "bends H₂B₂P₄O₁₈ groups"}, {"frequency_cm-1": 592, "symmetry": "Au", "relative_intensity": 14, "raman_active": false, "kinetic_energy": "O 74%, P 17%", "motion": "bends H₂B₂P₄O₁₈ groups"}, {"frequency_cm-1": 598, "symmetry": "Ag", "relative_intensity": null, "raman_active": true, "kinetic_energy": "O 72%, P 21%", "motion": "bends H₂B₂P₄O₁₈ groups"}, {"frequency_cm-1": 615, "symmetry": "Au", "relative_intensity": 3, "raman_active": false, "kinetic_energy": "O 76%, P 15%", "motion": "bends H₂B₂P₄O₁₈ groups"}, {"frequency_cm-1": 615, "symmetry": "Ag", "relative_intensity": null, "raman_active": true, "kinetic_energy": "O 74%, P 24%", "motion": "bends H₂B₂P₄O₁₈ groups"}, {"frequency_cm-1": 632, "symmetry": "Au", "relative_intensity": 2, "raman_active": false, "kinetic_energy": "O 74%, P 17%", "motion": "bends H₂B₂P₄O₁₈ groups"}, {"frequency_cm-1": 637, "symmetry": "Ag", "relative_intensity": null, "raman_active": true, "kinetic_energy": "O 82%", "motion": "bends H₂B₂P₄O₁₈ groups"}, {"frequency_cm-1": 684, "symmetry": "Ag", "relative_intensity": null, "raman_active": true, "kinetic_energy": "O 79%"}, {"frequency_cm-1": 704, "symmetry": "Au", "relative_intensity": 3, "raman_active": false, "kinetic_energy": "O 73%, P 23%"}, {"frequency_cm-1": 847, "symmetry": "Au", "relative_intensity": 23, "raman_active": false, "kinetic_energy": "B 50%, O 41%", "motion": "stretches P–O symmetrically"}, {"frequency_cm-1": 863, "symmetry": "Ag", "relative_intensity": null, "raman_active": true, "kinetic_energy": "B 47%, O 44%", "motion": "stretches P–O"}, {"frequency_cm-1": 880, "symmetry": "Au", "relative_intensity": 9, "raman_active": false, "kinetic_energy": "B 49%, O 35%"}, {"frequency_cm-1": 916, "symmetry": "Ag", "relative_intensity": null, "raman_active": true, "kinetic_energy": "B 60%, O 26%", "motion": "stretches B–O antisymmetrically"}, {"frequency_cm-1": 953, "symmetry": "Ag", "relative_intensity": null, "raman_active": true, "kinetic_energy": "O 51%, B 28%, P 20%"}, {"frequency_cm-1": 955, "symmetry": "Au", "relative_intensity": 92, "raman_active": false, "kinetic_energy": "O 70%, P 26%", "motion": "stretches P–O"}, {"frequency_cm-1": 991, "symmetry": "Au", "relative_intensity": 54, "raman_active": false, "kinetic_energy": "B 63%, O 33%", "motion": "stretches B–O antisymmetrically"}, {"frequency_cm-1": 993, "symmetry": "Ag", "relative_intensity": null, "raman_active": true, "kinetic_energy": "O 58%, B 22%, P 19%", "motion": "stretches P–O"}, {"frequency_cm-1": 1022, "symmetry": "Au", "relative_intensity": 15, "raman_active": false, "kinetic_energy": "O 66%, B 18%", "motion": "stretches P–O"}, {"frequency_cm-1": 1023, "symmetry": "Ag", "relative_intensity": null, "raman_active": true, "kinetic_energy": "O 69%, P 30%", "motion": "stretches P–O antisymmetrically"}, {"frequency_cm-1": 1029, "symmetry": "Au", "relative_intensity": 87, "raman_active": false, "kinetic_energy": "O 57%, P 36%", "motion": "stretches P–O"}, {"frequency_cm-1": 1033, "symmetry": "Ag", "relative_intensity": null, "raman_active": true, "kinetic_energy": "O 62%, B 22%", "motion": "stretches P–O"}, {"frequency_cm-1": 1037, "symmetry": "Ag", "relative_intensity": null, "raman_active": true, "kinetic_energy": "O 67%, P 31%", "motion": "stretches P–O antisymmetrically"}, {"frequency_cm-1": 1061, "symmetry": "Au", "relative_intensity": 20, "raman_active": false, "kinetic_energy": "O 58%, P 36%", "motion": "stretches P–O"}, {"frequency_cm-1": 1070, "symmetry": "Ag", "relative_intensity": null, "raman_active": true, "kinetic_energy": "O 54%, P 34%", "motion": "stretches P–O antisymmetrically"}, {"frequency_cm-1": 1088, "symmetry": "Au", "relative_intensity": 100, "raman_active": false, "kinetic_energy": "O 63%, P 26%", "motion": "stretches P–O"}, {"frequency_cm-1": 1116, "symmetry": "Ag", "relative_intensity": null, "raman_active": true, "kinetic_energy": "O 69%", "motion": "stretches P–O"}, {"frequency_cm-1": 1123, "symmetry": "Au", "relative_intensity": 5, "raman_active": false, "kinetic_energy": "O 69%, B 16%", "motion": "stretches P–O"}, {"frequency_cm-1": 1135, "symmetry": "Ag", "relative_intensity": null, "raman_active": true, "kinetic_energy": "O 60%, P 32%", "motion": "stretches P–O"}, {"frequency_cm-1": 1145, "symmetry": "Au", "relative_intensity": 24, "raman_active": false, "kinetic_energy": "O 70%, P 28%", "motion": "stretches P–O antisymmetrically"}, {"frequency_cm-1": 1158, "symmetry": "Ag", "relative_intensity": null, "raman_active": true, "kinetic_energy": "O 68%, P 31%", "motion": "stretches P–O"}, {"frequency_cm-1": 1179, "symmetry": "Au", "relative_intensity": 13, "raman_active": false, "kinetic_energy": "O 64%, P 34%", "motion": "stretches P–O antisymmetrically"}, {"frequency_cm-1": 1272, "symmetry": "Au", "relative_intensity": 29, "raman_active": false, "kinetic_energy": "H 63%, B 18%, O 16%", "motion": "bends H₂B₂P₄O₁₈ groups"}, {"frequency_cm-1": 1279, "symmetry": "Ag", "relative_intensity": null, "raman_active": true, "kinetic_energy": "H 73%", "motion": "bends H₂B₂P₄O₁₈ groups"}, {"frequency_cm-1": 1458, "symmetry": "Au", "relative_intensity": 9, "raman_active": false, "kinetic_energy": "H 87%", "motion": "bends NH₄ groups"}, {"frequency_cm-1": 1464, "symmetry": "Ag", "relative_intensity": null, "raman_active": true, "kinetic_energy": "H 87%", "motion": "bends NH₄ groups"}, {"frequency_cm-1": 1493, "symmetry": "Au", "relative_intensity": 9, "raman_active": false, "kinetic_energy": "H 87%", "motion": "bends NH₄ groups"}, {"frequency_cm-1": 1501, "symmetry": "Au", "relative_intensity": 7, "raman_active": false, "kinetic_energy": "H 87%", "motion": "bends NH₄ groups"}, {"frequency_cm-1": 1501, "symmetry": "Ag", "relative_intensity": null, "raman_active": true, "kinetic_energy": "H 87%", "motion": "bends NH₄ groups"}, {"frequency_cm-1": 1514, "symmetry": "Ag", "relative_intensity": null, "raman_active": true, "kinetic_energy": "H 88%", "motion": "bends NH₄ groups"}, {"frequency_cm-1": 1733, "symmetry": "Ag", "relative_intensity": null, "raman_active": true, "kinetic_energy": "H 100%", "motion": "bends NH₄ groups"}, {"frequency_cm-1": 1742, "symmetry": "Au", "relative_intensity": 0, "raman_active": false, "kinetic_energy": "H 100%", "motion": "bends NH₄ groups"}, {"frequency_cm-1": 1749, "symmetry": "Au", "relative_intensity": 0, "raman_active": false, "kinetic_energy": "H 100%", "motion": "bends NH₄ groups"}, {"frequency_cm-1": 1753, "symmetry": "Ag", "relative_intensity": null, "raman_active": true, "kinetic_energy": "H 100%", "motion": "bends NH₄ groups"}, {"frequency_cm-1": 3196, "symmetry": "Au", "relative_intensity": 53, "raman_active": false, "kinetic_energy": "H 95%", "motion": "stretches N–H"}, {"frequency_cm-1": 3200, "symmetry": "Ag", "relative_intensity": null, "raman_active": true, "kinetic_energy": "H 95%", "motion": "stretches N–H"}, {"frequency_cm-1": 3286, "symmetry": "Ag", "relative_intensity": null, "raman_active": true, "kinetic_energy": "H 96%", "motion": "stretches N–H"}, {"frequency_cm-1": 3288, "symmetry": "Au", "relative_intensity": 25, "raman_active": false, "kinetic_energy": "H 96%", "motion": "stretches N–H"}, {"frequency_cm-1": 3317, "symmetry": "Ag", "relative_intensity": null, "raman_active": true, "kinetic_energy": "H 92%", "motion": "stretches N–H antisymmetrically"}, {"frequency_cm-1": 3324, "symmetry": "Au", "relative_intensity": 69, "raman_active": false, "kinetic_energy": "H 92%", "motion": "stretches N–H antisymmetrically"}, {"frequency_cm-1": 3338, "symmetry": "Ag", "relative_intensity": null, "raman_active": true, "kinetic_energy": "H 91%", "motion": "stretches N–H antisymmetrically"}, {"frequency_cm-1": 3343, "symmetry": "Au", "relative_intensity": 57, "raman_active": false, "kinetic_energy": "H 91%", "motion": "stretches N–H antisymmetrically"}, {"frequency_cm-1": 3611, "symmetry": "Ag", "relative_intensity": null, "raman_active": true, "kinetic_energy": "H 94%", "motion": "stretches O–H"}, {"frequency_cm-1": 3612, "symmetry": "Au", "relative_intensity": 39, "raman_active": false, "kinetic_energy": "H 94%", "motion": "stretches O–H"}]}, "structure": {"cell": {"a": 5.313, "b": 8.48, "c": 8.444, "alpha": 87.18, "beta": 80.7, "gamma": 86.42}, "sites": [["N", "2i", 0.2165, 0.3447, 0.1088], ["H", "2i", 0.1052, 0.8806, 0.5324], ["H", "2i", 0.0688, 0.2829, 0.0814], ["H", "2i", 0.1463, 0.4517, 0.1544], ["H", "2i", 0.3447, 0.3624, 0.0057], ["H", "2i", 0.3058, 0.282, 0.193], ["In", "2i", 0.2218, 0.8181, 0.21], ["B", "2i", 0.3934, 0.7244, 0.5675], ["P", "2i", 0.2819, 0.932, 0.8109], ["P", "2i", 0.301, 0.4165, 0.6892], ["O", "2i", 0.044, 0.985, 0.7348], ["O", "2i", 0.0499, 0.3603, 0.7791], ["O", "2i", 0.2294, 0.8128, 0.4662], ["O", "2i", 0.2018, 0.8233, 0.9593], ["O", "2i", 0.2478, 0.5955, 0.6542], ["O", "2i", 0.3688, 0.3327, 0.5273], ["O", "2i", 0.4288, 0.0683, 0.8481], ["O", "2i", 0.4643, 0.8296, 0.6846], ["O", "2i", 0.4819, 0.6083, 0.212]], "relaxed_in": "r²SCAN", "starting_structure": "a measured one from the Crystallography Open Database"}, "ground_state": {"method": "r²SCAN", "program": "dft", "energy_above_hull_meV_per_atom": 0, "magnetic_order": "none"}, "notes_on_the_results": {"notes": ["The second strongest line, at 955 cm⁻¹, is 92% as strong as the strongest, so a small error could make them change places.", "The Born charges, as means over directions and each element's atoms, are −0.72 for N, 0.52 for H, 3.45 for In, 2.65 for B, 3.53 for P and −1.67 for O. A line's dipole needn't follow from the mean Born charges, since their principal values run from 0.23 to 1.09 for H, from 2.03 to 3.09 for B and from −3.05 to −0.82 for O."]}, "run_times": {"this_property": ["r²SCAN DFPT Γ-point phonons, permittivity and Born charges with their ground state (38 atoms, 32 k-points, further k-points of its own for the field's response): 2.3 min on 16 vCPUs (Intel Xeon)."]}}